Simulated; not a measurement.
{"formula": "NbO(PO4)", "space_group": "P4/n", "property": "relaxed structure and formation energy", "method": {"name": "r²SCAN", "program": "dft", "known_error": "On oxides and halides in our tests, it missed measured formation enthalpies by 0.07 eV per atom and volumes by 1% on average. Its competing phases and elements may have used any of our builds. Put on one zero, their energies agreed within 0.13 meV per atom in nine of ten, but about one magnetic run in fifty ended in another state."}, "notes": ["A learned potential took the relaxation's first steps, and DFT finished it. No distortion of lower symmetry was looked for, except any that an order of spins or orbitals brings, so the crystal may be unstable against one.", "The hull is built from a list of measured and predicted phases of these elements, in the same method. Most of those were relaxed by a learned potential and then loosely by DFT, which in a few left the potential's cell as it was.", "In our tests the cohesive energies of 22 transition metals missed by 0.4 eV per atom on average, and a compound carries its elements' errors in proportion.", "A label such as O1 counts that element's sites, in the structure's order.", "The formation energy is relative to bcc Nb, black P (measured enthalpies usually start from red P or else from white P, which lies higher) and O₂ molecules.", "In a wide-gap oxide of Ti, V, Nb, Ta, Mo or W, the gap in r²SCAN is typically 0 to 15% below the measured edge of absorption, by our tests."], "values": {"formation_energy_eV_per_atom": -2.691, "energy_above_hull_meV_per_atom": 0, "cohesive_energy_eV_per_atom": 6.12, "band_gap_eV": 3.82, "gap_is_direct": false, "least_direct_gap_eV": 4.03, "density_g_per_cm3": 4.0, "volume_Å3_per_atom": 12.08, "magnetic_order": "none", "dimensions_of_bonding": 3, "is_polar": false, "nearest_neighbours_Å": {"P–O": 1.53, "Nb–O": 1.76}, "neighbours": {"Nb": "6 O (1 at 1.76, 4 at 1.99 and 1 at 2.35 Å) [NbO₆ octahedron, uneven bonds, angles 82 to 98°]", "P": "4 O at 1.53 Å", "O1": "2 Nb at 1.76 and 2.35 Å (180° apart)", "O2": "1 P at 1.53 Å and 1 Nb at 1.99 Å (P–O–Nb 152°)"}, "lowest_mixture_of_other_formulas": [{"formula": "Nb5O2(PO4)7", "space_group": "C2/c", "share_of_atoms": 0.828, "formation_energy_eV_per_atom": -2.613}, {"formula": "Nb9O21(PO4)", "space_group": "I-4", "share_of_atoms": 0.172, "formation_energy_eV_per_atom": -2.857, "structure_is_from": "the Materials Project"}], "energy_above_that_mixture_meV_per_atom": -37}, "measured": ["Measured at 298 K: a = 6.390 Å and c = 4.106 Å (Amos et al., Journal of Solid State Chemistry 141, 303, 1998; COD 1517722). The relaxed volume is 0.8% larger. In the measured cell, the relaxed fractional coordinates put every atom within 0.03 Å of its measured place.", "Measured: volume 11.97 Å³/atom (298 K, diffraction).", "Measured: volume 11.97 Å³/atom (diffraction)."], "structure": {"origin_choice": 2, "cell": {"a": 6.419, "c": 4.103}, "sites": [["Nb", "2c", 0.25, 0.25, 0.2813], ["P", "2a", 0.25, 0.75, 0], ["O", "2c", 0.25, 0.25, 0.7098], ["O", "8g", 0.0561, 0.7302, 0.786]], "relaxed_in": "r²SCAN", "before_relaxation": {"source": "a measured one from the Crystallography Open Database", "space_group": "P4/n", "origin_choice": 2, "cell": {"a": 6.39, "c": 4.106}, "sites": [["Nb", "2c", 0.25, 0.25, 0.2824], ["P", "2a", 0.25, 0.75, 0], ["O", "2c", 0.25, 0.25, 0.7077], ["O", "8g", 0.0554, 0.7269, 0.7861]]}}, "notes_on_the_results": {"notes": ["Through its 6 O, Nb shares corners with 2 Nb (Nb–O–Nb 180°) and 4 P. Through its 4 O, P shares corners with 4 Nb.", "The strongest bonds, judged by their lengths, form a three-dimensional network, which would be layers without the Nb–O bonds of 2.35 Å or more.", "Another structure of this formula, a measured one (COD 8103499) in space group P2_1/c, lies 3 meV per atom below the crystal, which counts as a tie, and its volume is about 18% larger.", "No moments survive from a start with parallel spins.", "The band gap is indirect, from Γ to M. The least direct gap lies at a point near k = (0.29, 0.01, 0.5). Here k is in the reciprocal axes of the conventional cell."]}, "run_times": {"relaxation_and_ground_state": ["The learned potential PET-MAD, first guess at the structure, which DFT may not use (14 atoms): 14 s on 4 vCPUs (Intel Xeon).", "r²SCAN single point (14 atoms, 54 k-points, spin-polarised): 9 s on 4 vCPUs (AMD EPYC).", "r²SCAN relaxation, 2 runs (14 atoms, 54 k-points, 7 steps): 13 to 14 s each on 4 vCPUs (AMD EPYC).", "r²SCAN relaxation (14 atoms, 216 k-points, 2 steps): 5 s on 16 vCPUs (AMD EPYC).", "r²SCAN single point with band energies, 3 runs (14 atoms, 54 k-points): from 9 s (bands at 37 k-points) to 11 s (bands at 69 k-points) on 4 vCPUs (AMD EPYC), summing to 29 s.", "Together these used 6.6 vCPU-minutes."]}}